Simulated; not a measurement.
{"reaction": "[Ca(C₄H₄O₆)(H₂O)₅] + H₂O ⇌ [Ca(C₄H₄O₆)(OH)(H₂O)₅]⁻ + H⁺", "what": "Loss of a proton from Ca(II) with 1 × L-tartrate, at a net charge of 0", "ligand": {"name": "L-tartrate", "as_a_neutral_molecule": "C₄H₆O₆", "SMILES_without_its_movable_protons,_and_with_its_donors_numbered": "[O-:2]C(=[O:3])[C@H]([O-:1])[C@@H]([O-:6])C([O-:4])=[O:5]"}, "about": "An equilibrium in water at 25 °C and infinite dilution, of the sort that decides what wet etches, cleans and polishes dissolve and keep in solution. A complex here has one central atom, and is given in its lowest form found, with whatever number of bound waters that has. Ions and ligands are crossed to fill series, so many of these species would really precipitate, polymerise or react further, or form too slowly to be seen, and none of that is considered.", "series": ["Loss of a proton from M(II) with 1 × L-tartrate, at a net charge of 0", "Loss of a proton from Ca(II) with 1 × L, at a net charge of 0", "Loss of a proton from Ca(II) with n × L-tartrate, at a net charge of +2 − 2n", "Loss of a proton from Ca(II) with 1 × L-tartrate, at a net charge of q"], "method": {"solvent": "There are two models of the water, both inside a continuum. The fuller one gives each solute 12 explicit outer waters, beyond any that are bound to its centre. The other has no outer waters. The continuum has no hydrogen bonds, and hydrates small or highly charged ions too weakly, so without outer waters a reaction that neutralises charge is often too favourable by many powers of ten.", "structures": "The learned potential OrbMol-v2, with a cheap continuum and corrections from DFT, searched the number of bound waters, the donors, the protons' places, the shape and the conformation. The lowest forms were then relaxed in B3LYP-D4 by PySCF, in C-PCM water with SMD's radii, with def2-SVP on H to F, def2-TZVP on heavier atoms (less the main groups' f functions), and diffuse functions on N, chalcogens and halogens. They were ranked by their free energy in ωB97M-V, the main method, less 8 kJ/mol for each bound water, which is our estimate of its gain from outer waters. The lowest was given outer waters, as were any close second and any likely form with one or two more bound waters, which may last only among outer ones. The lowest of those was then taken, by that method and the potential's vibrations, or by DFT's own where those were in doubt. It's used in every method. The model with no outer waters uses the form from which that cluster was begun, which needn't be its own lowest. Except under its clusters, a species is described below as it is with no outer waters.", "outer_waters": "The learned potential searched about 250 arrangements of the outer waters on that form, and B3LYP-D4 relaxed the whole of the likeliest cluster in which the solute keeps its protons and ligands. Its vibrations are from one-sided differences of DFT's forces, less the potential's estimate of their anharmonic error. A solute X has the chemical potential of X(H₂O)₁₂, less that of (H₂O)₁₂ at a twelfth of the liquid's concentration. One minimum so stands for the liquid's many arrangements. Bound waters may come off as it relaxes, which leaves more than 12 outer ones, and those further ones are subtracted at water's own chemical potential. The solute's conformation isn't searched again among the waters, so it may keep an inner hydrogen bond that they would really open. A free ligand, or an ion with only water's ligands, usually has the mean of two or three independent searches. Any CCSD(T) value with outer waters is ωB97M-V's, plus what CCSD(T) changes in the reaction without them, in which each proton is for this counted as H₃O⁺ less H₂O. There is none if a species has another form among the waters.", "free_energies": "All methods share the terms for nuclear motion: a rigid rotor with B3LYP-D4's unscaled harmonic vibrations, from differences of its forces, with Grimme's free-rotor entropy for modes under about 100 cm⁻¹. Small imaginary wavenumbers, which waters' nearly free turns often give, count as real. The terms include the spin's multiplicity and the symmetry number, which for a complex and its clusters is that of its donors on the nearest ideal polyhedron, halved if it's chiral and its ligand isn't. A linear complex has the whole molecule's, if that is larger. Other forms, conformers and orbital degeneracy aren't counted. Solutes are at 1 mol/L, and water is the pure liquid.", "energies": "Final energies are single points by PySCF, in the def2-TZVPD basis with density fitting, in SMD's continuum of water at 25 °C, with SMD18's radii for Br and I and at least 2 Å for each metal. Elements past Kr have def2's scalar-relativistic core potentials, and there is no other relativity, no spin–orbit coupling and no counterpoise correction. The second continuum is C-PCM, with 1.2 times the van der Waals radii (1.32 Å for H, and at least 2.4 Å for metals) and no surface tensions. The values in a vacuum are on the same structures. There most ions with two or more negative charges don't bind their last electrons, which only the basis holds in. ωB97M-V was repeated in def2-QZVPPD, as a check of the basis. Psi4 repeated ωB97M-V as a second code, with PCMSolver's IEF-PCM on the same spheres, in the median of five tilings. It began from PySCF's orbitals in a small basis, and took from PySCF SMD's surface tensions and any core potentials' integrals.", "water": "With outer waters, a water molecule's chemical potential is the step from (H₂O)₁₂ to (H₂O)₁₃, by the means of about 16 searches of each. Without them, it's that of one molecule in the continuum, at 55.34 mol/L.", "protons": "With outer waters, the proton's chemical potential is calculated, as the step from (H₂O)₁₂ to H⁺(H₂O)₁₂. Without them it isn't calculated: its hydration free energy is −1112.5 kJ/mol, which Tissandier and colleagues derived from measurements (as given by Kelly, Cramer and Truhlar, J. Phys. Chem. B 111, 408).", "properties": "Charges, spins and Wiberg's bond orders are of ωB97M-V's orbitals in SMD, in intrinsic atomic orbitals that are built on the free atoms' Hartree–Fock orbitals. The frontier levels are that calculation's too, where the lowest empty one is often a diffuse state, and the dipole is about the centre of mass.", "tests": "Of 464 species that were searched again with twice the starts, 13 came out over 14 kJ/mol lower with outer waters, which is 2.5 powers of ten in a constant, and 13 as much higher. The largest fall was 25 kJ/mol. Of 925 searches of outer waters on ions that had several, 1 ended over 25 kJ/mol above their middle one, or the lower of two. Such a stray is left out, but wouldn't be noticed in a complex with a ligand, which nearly always has only one. In 189 reactions with no outer waters, ωB97M-V/def2-QZVPPD was 2.9 kJ/mol from the main method on average (4.2% of their free energies' mean size). In 189 reactions with no outer waters, ωB97M-V by Psi4 was 0.9 kJ/mol from the main method on average (1.3% of their free energies' mean size).", "runs": "The runs below include those on rival forms, whose warnings needn't apply to the forms that are used."}, "results": [{"model": "with 12 outer waters", "equation": "[Ca(C₄H₄O₆)(H₂O)₅] + H₂O ⇌ [Ca(C₄H₄O₆)(OH)(H₂O)₅]⁻ + H⁺", "known_error": "Against 183 pKa values of complexes and oxoacids that were measured, or follow from measured constants, ωB97M-V's values with 12 outer waters were 1.6 powers of ten off on average (26% of their mean size), with a mean error of −0.3. The other methods' average misses were: PBE0-D3(BJ) 2.2, r²SCAN-D4 2.6, CCSD(T) 2.1 (on 81). Between like-charged cases that differ only in the ion or the ligand, the 1548 changes were off by 55% of their measured mean size, and 90% of the 1221 of a power of ten or more had the right sign. Within one oxidation state, the 563 changes were off by 80% of their measured mean size, and 85% of the 362 of a power of ten or more had the right sign. The check of ωB97M-V, whose marks were 2 powers of ten, 50% and 85%, was missed. For the 50 with this case's charges, the mean error was −1.0, with a standard deviation of 2.2. For the 6 with this ion, the mean error was −1.4, with a standard deviation of 2.6. For the 9 with this ligand, the mean error was −1.7, with a standard deviation of 3.1.", "scatter": "Independent searches of one solute's outer waters scatter by about 6 kJ/mol, which here is a standard deviation of about 1.4 in the value.", "pKa": {"ωB97M-V": 14.0, "PBE0-D3(BJ)": 11.3, "r²SCAN-D4": 10.6}, "agreement": "The 3 methods agree in sign, and span 3.4, or 24% of ωB97M-V's value. They share the structures and the model of the water, whose errors aren't in that spread."}, {"model": "with no outer waters", "equation": "[Ca(C₄H₄O₆)(H₂O)₅] ⇌ [Ca(C₄H₄O₆)(OH)(H₂O)₄]⁻ + H⁺", "known_error": "Against 184 pKa values of complexes and oxoacids that were measured, or follow from measured constants, ωB97M-V's values with no outer waters were 3.7 powers of ten off on average (61% of their mean size), with a mean error of −1.6. The other methods' average misses were: PBE0-D3(BJ) 3.7, r²SCAN-D4 3.6, LC-ωPBE-D3(BJ) 3.8, CCSD(T) 4.3 (on 98). Between like-charged cases that differ only in the ion or the ligand, the 1583 changes were off by 91% of their measured mean size, and 87% of the 1256 of a power of ten or more had the right sign. Within one oxidation state, the 564 changes were off by 118% of their measured mean size, and 85% of the 363 of a power of ten or more had the right sign. The check of ωB97M-V, whose marks were 2 powers of ten, 50% and 85%, was missed. For the 51 with this case's charges, the mean error was −1.4, with a standard deviation of 3.9. For the 6 with this ion, the mean error was −0.5, with a standard deviation of 2.7. For the 9 with this ligand, the mean error was −3.4, with a standard deviation of 1.5.", "pKa": {"ωB97M-V": 15.3, "PBE0-D3(BJ)": 16.4, "r²SCAN-D4": 15.7, "LC-ωPBE-D3(BJ)": 17.9}, "agreement": "The 4 methods agree in sign, and span 2.6, or 17% of ωB97M-V's value. They share the structures and the model of the water, whose errors aren't in that spread.", "in_another_continuum": {"ωB97M-V in C-PCM": 14.8}, "repeats": {"ωB97M-V": 15.27, "ωB97M-V/def2-QZVPPD": 15.73, "ωB97M-V by Psi4": 15.2}}], "free_energy's_parts_kJ_per_mol": {"ωB97M-V energy in a vacuum": 1269.2, "ωB97M-V SMD solvation": -23.6, "the protons' cited hydration": -1112.5, "B3LYP-D4 nuclear motion, with spin and symmetry": -45.9, "total with no outer waters": 87.2, "ωB97M-V change to the model with outer waters": -7.3, "total with 12 outer waters": 79.9}, "species": [{"species": "[Ca(C₄H₄O₆)(H₂O)₅]", "spin": "singlet", "coordination_number": 8, "shape": "dodecahedral", "bonds_to_the_centre": [{"donor": "carboxyl O of C₄H₄O₆", "B3LYP-D4_lengths_Å": [2.409], "ωB97M-V_bond_orders": [0.07]}, {"donor": "alcohol OH of C₄H₄O₆", "B3LYP-D4_lengths_Å": [2.483, 2.625], "ωB97M-V_bond_orders": [0.04, 0.04]}, {"donor": "H₂O", "B3LYP-D4_lengths_Å": [2.434, 2.436, 2.447, 2.456, 2.484], "ωB97M-V_bond_orders": [0.06, 0.06, 0.06, 0.06, 0.05]}], "ωB97M-V_charges_e": {"Ca": 1.75, "C₄H₄O₆": -1.83, "H₂O, on average": 0.02}, "the_ligands'_movable_protons_are_on": {"alcohol O, bound to the centre": 2}, "most_positive_proton": {"on": "O", "ωB97M-V_charge_e": 0.426, "B3LYP-D4_bond_length_Å": 0.969}, "ωB97M-V_levels_eV": {"highest filled": -9.709, "lowest empty": 0.469}, "ωB97M-V_dipole_D": 28.54, "ωB97M-V_SMD_solvation_energy_kJ_per_mol": -341.9, "B3LYP-D4_zero_point_energy_kJ_per_mol": 552.2, "symmetry_number": 1, "searched": {"relaxations by the learned potential": 528, "constitutions ranked by DFT": 64, "forms that DFT began to relax": 14}, "other_forms": [{"form": "[Ca(C₄H₄O₆)(H₂O)₅]", "spin": "singlet", "shape": "capped trigonal prismatic", "donors": {"carboxyl O of C₄H₄O₆": 2, "H₂O": 5}, "the_ligands'_movable_protons_are_on": {"alcohol O": 2}, "free_energy_above_it_with_no_outer_waters_kJ_per_mol": {"ωB97M-V": -1.0, "PBE0-D3(BJ)": -3.1, "r²SCAN-D4": -4.3, "LC-ωPBE-D3(BJ)": 1.2}}, {"form": "[Ca(C₄H₄O₆)(H₂O)₆]", "spin": "singlet", "shape": "capped square antiprismatic", "donors": {"alcohol OH of C₄H₄O₆": 2, "carboxyl O of C₄H₄O₆": 1, "H₂O": 6}, "the_ligands'_movable_protons_are_on": {"alcohol O, bound to the centre": 2}, "free_energy_above_it_with_no_outer_waters_kJ_per_mol": {"ωB97M-V": 13.5, "PBE0-D3(BJ)": 17.2, "r²SCAN-D4": 13.0, "LC-ωPBE-D3(BJ)": 19.0}}], "B3LYP-D4_harmonic_wavenumbers_cm⁻¹": "27 49 57 62 73 82 86 92 94 102 114 118 123 128 135 145 154 158 169 178 181 188 199 214 221 223 228 240 248 277 283 289 291 300 369 372 374 389 402 425 456 488 505 535 622 646 724 795 818 853 911 912 979 1067 1102 1183 1219 1273 1321 1353 1369 1409 1441 1573 1578 1580 1581 1594 1624 1636 3058 3119 3410 3671 3768 3768 3772 3773 3773 3822 3843 3846 3850 3852", "B3LYP-D4_atoms_Å": "Ca 0.000 0.000 0.000; O 3.683 3.617 1.171; C 2.543 3.330 0.746; O 1.440 3.748 1.204; C 2.464 2.373 -0.468; O 1.114 2.202 -0.895; C 3.032 0.981 -0.148; O 2.283 0.368 0.904; C 2.881 0.084 -1.396; O 1.819 -0.605 -1.459; O 3.779 0.138 -2.262; H 3.068 2.815 -1.278; H 4.093 1.069 0.122; O -2.327 -0.419 0.760; O -0.703 -2.053 -1.151; O 0.284 -1.645 1.774; O -1.403 1.052 -1.687; O -0.344 1.696 1.730; H -0.444 -2.201 2.090; H -0.291 -2.285 -1.997; H -1.231 2.034 1.921; H -2.493 -0.517 1.710; H -0.984 1.636 -2.338; H -2.095 0.579 -2.173; H 0.231 2.491 1.619; H 2.487 0.787 1.755; H -3.022 0.183 0.450; H 0.817 -1.452 2.561; H 0.612 2.943 -0.509; H -1.640 -2.276 -1.252", "forms_compared_with_outer_waters": {"about": "Each is from its own search, and as DFT left it. Their free energies are by ωB97M-V and the learned potential's vibrations, and are unsure by about 10 kJ/mol. ", "forms": [{"form": "[Ca(C₄H₄O₆)(H₂O)₅]", "spin": "singlet", "shape": "dodecahedral", "donors": {"alcohol OH of C₄H₄O₆": 2, "carboxyl O of C₄H₄O₆": 1, "H₂O": 5}, "the_ligands'_movable_protons_are_on": {"alcohol O, bound to the centre": 2}, "free_energy_kJ_per_mol": 0}, {"form": "[Ca(C₄H₄O₆)(H₂O)₆]", "spin": "singlet", "shape": "square antiprismatic", "donors": {"alcohol OH of C₄H₄O₆": 1, "carboxyl O of C₄H₄O₆": 1, "H₂O": 6}, "the_ligands'_movable_protons_are_on": {"alcohol O, bound to the centre": 1, "alcohol O": 1}, "free_energy_kJ_per_mol": 20}, {"form": "[Ca(C₄H₄O₆)(H₂O)₆]", "spin": "singlet", "shape": "dodecahedral", "donors": {"carboxyl O of C₄H₄O₆": 2, "H₂O": 6}, "the_ligands'_movable_protons_are_on": {"alcohol O": 2}, "free_energy_kJ_per_mol": 22}, {"form": "[Ca(C₄H₄O₆)(H₂O)₅]", "spin": "singlet", "shape": "capped trigonal prismatic", "donors": {"carboxyl O of C₄H₄O₆": 2, "H₂O": 5}, "the_ligands'_movable_protons_are_on": {"alcohol O": 2}, "free_energy_kJ_per_mol": 34}]}, "its_clusters_with_outer_waters": [{"hydrogen_bonds_given_to_the_outer_waters": 10, "hydrogen_bonds_taken_from_them": 8, "ωB97M-V_charge_on_them_e": 0.07, "B3LYP-D4_bonds_to_the_centre_Å": {"alcohol OH of C₄H₄O₆": [2.462, 2.538], "carboxyl O of C₄H₄O₆": [2.468], "H₂O": [2.457, 2.465, 2.477, 2.48, 2.549]}, "ωB97M-V_chemical_potential_less_that_with_no_outer_waters_kJ_per_mol": -22.2}], "the_first_cluster's_B3LYP-D4_atoms_Å": "Ca 0.000 0.000 0.000; O 3.387 4.086 0.074; C 2.262 3.547 -0.135; O 1.176 3.943 0.359; C 2.272 2.310 -1.058; O 0.978 1.864 -1.418; C 2.950 1.117 -0.351; O 2.204 0.753 0.796; C 2.941 -0.076 -1.325; O 1.962 -0.876 -1.215; O 3.858 -0.144 -2.174; H 2.864 2.574 -1.951; H 3.986 1.375 -0.095; O -2.414 -0.331 0.748; O -0.507 -2.380 -0.476; O 0.276 -0.995 2.239; O -1.400 0.272 -2.025; O -0.573 2.066 1.201; H -0.523 -1.483 2.527; H 0.101 -2.805 -1.100; H -1.514 2.341 1.131; H -2.483 -0.853 1.576; H -0.913 0.236 -2.892; H -2.058 -0.453 -2.061; H -0.011 2.803 0.848; H 2.519 1.242 1.607; H -2.872 0.523 0.904; H 0.357 -0.263 2.889; H 0.441 2.619 -1.760; H -1.395 -2.477 -0.877; O 0.316 1.413 3.673; H -0.105 1.763 2.846; H -0.276 1.645 4.403; O 5.766 3.299 -1.031; H 6.329 4.079 -0.924; H 4.895 3.564 -0.645; O 2.957 1.897 3.075; H 3.190 2.854 3.013; H 2.056 1.859 3.465; O 3.744 4.537 2.721; H 3.603 4.512 1.741; H 3.108 5.190 3.050; O 1.282 -2.162 -3.507; H 2.160 -2.233 -3.940; H 1.515 -1.755 -2.633; O -2.806 2.584 -1.829; H -3.483 2.638 -2.521; H -2.338 1.718 -1.967; O -0.494 4.076 -2.050; H -1.386 3.669 -1.951; H -0.227 4.350 -1.154; O -0.005 0.078 -4.327; H 0.475 -0.770 -4.132; H -0.558 -0.113 -5.099; O -3.282 2.294 0.815; H -3.284 2.495 -0.155; H -3.990 2.819 1.216; O -3.097 -1.834 -1.382; H -3.996 -2.159 -1.533; H -3.114 -1.314 -0.541; O -2.235 -2.059 2.915; H -2.502 -2.974 2.736; H -2.556 -1.869 3.811; O 3.972 -1.899 -4.245; H 3.961 -1.291 -3.459; H 4.538 -2.640 -3.982"}, {"species": "[Ca(C₄H₄O₆)(OH)(H₂O)₄]⁻", "spin": "singlet", "coordination_number": 6, "shape": "distorted octahedral", "opposite_each_other": ["H₂O and H₂O", "H₂O and OH", "H₂O and carboxyl O of C₄H₄O₆"], "bonds_to_the_centre": [{"donor": "carboxyl O of C₄H₄O₆", "B3LYP-D4_lengths_Å": [2.361], "ωB97M-V_bond_orders": [0.07]}, {"donor": "OH", "B3LYP-D4_lengths_Å": [2.169], "ωB97M-V_bond_orders": [0.11]}, {"donor": "H₂O", "B3LYP-D4_lengths_Å": [2.411, 2.417, 2.438, 2.452], "ωB97M-V_bond_orders": [0.06, 0.06, 0.06, 0.05]}], "ωB97M-V_charges_e": {"Ca": 1.76, "C₄H₄O₆": -1.71, "H₂O, on average": -0.03, "OH": -0.94}, "the_ligands'_movable_protons_are_on": {"alcohol O": 2}, "most_positive_proton": {"on": "O", "ωB97M-V_charge_e": 0.429, "B3LYP-D4_bond_length_Å": 0.969}, "ωB97M-V_levels_eV": {"highest filled": -9.679, "lowest empty": 0.607}, "ωB97M-V_dipole_D": 12.51, "ωB97M-V_SMD_solvation_energy_kJ_per_mol": -365.5, "B3LYP-D4_zero_point_energy_kJ_per_mol": 519.9, "symmetry_number": 1, "searched": {"relaxations by the learned potential": 264, "constitutions ranked by DFT": 32, "forms that DFT began to relax": 9}, "other_forms": [{"form": "[Ca(C₄H₃O₆)(H₂O)₄]⁻", "spin": "singlet", "shape": "capped trigonal prismatic", "donors": {"carboxyl O of C₄H₃O₆": 1, "alcohol O of C₄H₃O₆": 1, "alcohol OH of C₄H₃O₆": 1, "H₂O": 4}, "the_ligands'_movable_protons_are_on": {"alcohol O, bound to the centre": 1}, "free_energy_above_it_with_no_outer_waters_kJ_per_mol": {"ωB97M-V": -2.1, "PBE0-D3(BJ)": 3.9, "r²SCAN-D4": 3.0, "LC-ωPBE-D3(BJ)": -3.8}}, {"form": "[Ca(C₄H₃O₆)(H₂O)₅]⁻", "spin": "singlet", "shape": "pentagonal bipyramidal", "donors": {"carboxyl O of C₄H₃O₆": 1, "alcohol O of C₄H₃O₆": 1, "H₂O": 5}, "the_ligands'_movable_protons_are_on": {"alcohol O": 1}, "free_energy_above_it_with_no_outer_waters_kJ_per_mol": {"ωB97M-V": 8.0, "PBE0-D3(BJ)": 6.4, "r²SCAN-D4": 4.9, "LC-ωPBE-D3(BJ)": 4.7}}], "B3LYP-D4_harmonic_wavenumbers_cm⁻¹": "36i 34 50 53 60 70 81 85 88 95 110 114 118 129 146 151 170 172 182 194 221 222 232 258 259 274 288 297 312 319 331 350 372 397 416 422 434 491 495 504 551 560 625 667 728 769 791 805 850 897 963 1050 1087 1121 1184 1241 1310 1334 1352 1356 1446 1464 1572 1582 1595 1601 1612 1616 3019 3027 3248 3303 3371 3608 3639 3771 3817 3818 3818 3851 3877", "B3LYP-D4_atoms_Å": "Ca 0.000 0.000 0.000; O -0.086 -1.803 -1.522; C -0.914 -2.021 -2.449; O -1.462 -1.140 -3.163; C -1.279 -3.484 -2.747; O -2.391 -3.543 -3.622; C -1.538 -4.336 -1.480; O -0.356 -5.005 -1.081; C -2.109 -3.523 -0.303; O -3.071 -2.748 -0.542; O -1.558 -3.697 0.819; H -0.394 -3.931 -3.237; H -2.309 -5.076 -1.765; O -2.418 -0.269 0.304; O -0.651 1.171 -2.037; O -0.548 1.917 1.356; O 2.122 0.446 0.077; O -0.037 -1.649 1.767; H -2.529 -2.626 -3.929; H -0.287 -4.838 -0.119; H -2.756 -1.169 0.059; H -2.792 -0.086 1.179; H -1.013 0.417 -2.578; H -1.357 1.835 -2.006; H -1.433 2.297 1.466; H 0.071 2.629 1.582; H 3.057 0.655 0.167; H 0.793 -2.026 2.097; H -0.596 -2.424 1.508", "forms_compared_with_outer_waters": {"about": "Each is from its own search, and as DFT left it. Their free energies are by ωB97M-V and the learned potential's vibrations, and are unsure by about 10 kJ/mol. ", "forms": [{"form": "[Ca(C₄H₄O₆)(OH)(H₂O)₅]⁻", "spin": "singlet", "shape": "pentagonal bipyramidal", "donors": {"carboxyl O of C₄H₄O₆": 1, "H₂O": 5, "OH": 1}, "the_ligands'_movable_protons_are_on": {"alcohol O": 2}, "free_energy_kJ_per_mol": 0}, {"form": "[Ca(C₄H₃O₆)(H₂O)₅]⁻", "spin": "singlet", "shape": "pentagonal bipyramidal", "donors": {"carboxyl O of C₄H₃O₆": 1, "alcohol O of C₄H₃O₆": 1, "H₂O": 5}, "the_ligands'_movable_protons_are_on": {"alcohol O": 1}, "free_energy_kJ_per_mol": 12}, {"form": "[Ca(C₄H₄O₆)(OH)(H₂O)₄]⁻", "spin": "singlet", "shape": "capped trigonal prismatic", "donors": {"carboxyl O of C₄H₄O₆": 2, "H₂O": 4, "OH": 1}, "the_ligands'_movable_protons_are_on": {"alcohol O": 2}, "free_energy_kJ_per_mol": 23}]}, "its_clusters_with_outer_waters": [{"its_form_in_this_cluster": {"form": "[Ca(C₄H₄O₆)(OH)(H₂O)₅]⁻", "spin": "singlet", "shape": "pentagonal bipyramidal", "donors": {"carboxyl O of C₄H₄O₆": 1, "H₂O": 5, "OH": 1}, "the_ligands'_movable_protons_are_on": {"alcohol O": 2}}, "hydrogen_bonds_given_to_the_outer_waters": 7, "hydrogen_bonds_taken_from_them": 10, "ωB97M-V_charge_on_them_e": -0.3, "B3LYP-D4_bonds_to_the_centre_Å": {"carboxyl O of C₄H₄O₆": [2.442], "OH": [2.298], "H₂O": [2.435, 2.488, 2.495, 2.527, 2.535]}, "ωB97M-V_chemical_potential_less_that_with_no_outer_waters_kJ_per_mol": -36.5}], "the_first_cluster's_B3LYP-D4_atoms_Å": "Ca 0.000 0.000 0.000; O 0.479 -1.706 -1.680; C 0.269 -1.866 -2.907; O 0.265 -0.953 -3.781; C 0.020 -3.299 -3.410; O -0.572 -3.291 -4.697; C -0.808 -4.184 -2.453; O 0.056 -4.985 -1.659; C -1.784 -3.419 -1.540; O -2.567 -2.582 -2.055; O -1.739 -3.719 -0.312; H 1.020 -3.769 -3.463; H -1.428 -4.835 -3.094; O -2.358 -0.324 -0.515; O 0.046 1.231 -2.206; O -0.619 2.386 0.340; O 2.272 0.311 0.154; O 0.104 -2.242 1.180; H -0.373 -2.417 -5.078; H -0.303 -4.923 -0.751; H -2.566 -1.144 -1.024; H -2.909 -0.351 0.305; H 0.215 0.518 -2.874; H -0.882 1.511 -2.385; H -0.584 2.748 1.250; H -0.064 2.985 -0.202; H 2.713 0.095 -0.680; H 0.989 -2.682 1.121; H -0.520 -2.835 0.709; O 3.698 -0.967 1.928; H 3.157 -0.450 1.241; H 3.311 -0.699 2.789; O -0.809 0.329 2.337; H -0.735 1.227 2.733; H -0.500 -0.303 3.023; O -2.723 1.556 -2.518; H -2.730 1.019 -1.694; H -2.779 0.857 -3.210; O 2.922 2.700 0.743; H 2.701 1.719 0.488; H 3.877 2.795 0.618; O -3.488 -0.407 1.969; H -2.580 -0.141 2.238; H -3.482 -1.394 1.983; O 1.304 3.583 -1.372; H 1.049 2.744 -1.815; H 1.961 3.323 -0.686; O 2.815 -4.430 -1.286; H 1.866 -4.595 -1.469; H 2.813 -4.008 -0.399; O 2.617 -3.298 1.253; H 3.088 -2.466 1.556; H 2.719 -3.939 1.972; O 0.159 -1.767 3.831; H 0.073 -2.145 2.919; H -0.421 -2.282 4.410; O -2.607 -0.707 -4.176; H -2.666 -1.415 -3.497; H -1.643 -0.638 -4.312; O 2.228 2.550 3.413; H 2.279 1.605 3.676; H 2.536 2.590 2.474; O -3.489 -3.143 1.694; H -3.130 -3.662 2.429; H -2.879 -3.323 0.934; O -0.389 2.933 3.043; H -0.811 3.496 3.708; H 0.582 2.880 3.269; O 2.344 -0.138 4.248; H 2.740 -0.290 5.119; H 1.559 -0.732 4.203"}], "run_times": ["a search by a learned potential (OrbMol-v2, with a cheap continuum), with single points by B3LYP-D4 in C-PCM water in PySCF (36 atoms): 1,089 s on 16 vCPUs (AMD EPYC).", "relaxation of the likeliest forms by B3LYP-D4 in C-PCM water, in PySCF, 3 runs (33 to 36 atoms): 1,357 to 1,862 s each on 16 vCPUs (AMD EPYC).", "a search by a learned potential (OrbMol-v2, with a cheap continuum), with single points and forces by B3LYP-D4 in C-PCM water in PySCF, 2 runs (35 to 36 atoms): 1,011 to 1,140 s each on 16 vCPUs (Intel Xeon).", "a search by a learned potential (OrbMol-v2, with a cheap continuum), with single points by B3LYP-D4 in C-PCM water in PySCF (3 atoms): 18 s on 8 vCPUs (AMD EPYC).", "relaxation of the likeliest forms by B3LYP-D4 in C-PCM water, in PySCF (3 atoms): 17 s on 4 vCPUs (AMD EPYC).", "vibrations by B3LYP-D4 in C-PCM water, in PySCF (3 atoms): 5 s on 4 vCPUs (AMD EPYC).", "def2-TZVPD single points in PySCF, in four functionals in SMD water, and in ωB97M-V also in C-PCM and a vacuum (3 atoms): 11 s on 4 vCPUs (AMD EPYC).", "def2-TZVPD single points in PySCF, in four functionals in SMD water, and in ωB97M-V also in C-PCM and a vacuum, 11 runs (26 to 36 atoms): 724 to 1,495 s each on 8 vCPUs (AMD EPYC, Intel Xeon).", "vibrations by B3LYP-D4 in C-PCM water, in PySCF, 5 runs (26 to 30 atoms): 1,331 to 1,600 s each on 16 vCPUs (AMD EPYC, Intel Xeon).", "vibrations by B3LYP-D4 in C-PCM water, in PySCF (33 atoms): 1,636 s on 32 vCPUs (Intel Xeon).", "a search for forms with more bound waters by a learned potential (OrbMol-v2, with a cheap continuum), with single points by B3LYP-D4 in C-PCM water in PySCF, 2 runs (33 to 35 atoms): 144 to 243 s each on 8 vCPUs (AMD EPYC).", "a search of outer waters by a learned potential (OrbMol-v2, with a cheap continuum), 7 runs (65 to 71 atoms): 902 to 2,224 s each on 32 vCPUs (AMD EPYC, Intel Xeon).", "relaxation with outer waters by B3LYP-D4 in C-PCM water, in PySCF, 7 runs (65 to 71 atoms): 914 to 2,307 s each on 32 vCPUs (AMD EPYC, Intel Xeon).", "def2-TZVPD single points in PySCF, in three functionals in SMD water, 4 runs (65 to 66 atoms): 1,326 to 1,596 s each on 32 vCPUs (AMD EPYC).", "def2-TZVPD single points in PySCF, in three functionals in SMD water, 3 runs (69 to 71 atoms): 920 to 1,266 s each on 60 vCPUs (AMD EPYC, Intel Xeon).", "vibrations with outer waters by B3LYP-D4 in C-PCM water, in PySCF, 9 runs (66 to 71 atoms): 2,819 to 8,107 s each on 32 vCPUs (AMD EPYC, Intel Xeon).", "ωB97M-V/def2-QZVPPD single point in SMD water, in PySCF, 2 runs (29 to 30 atoms): 293 to 438 s each on 32 vCPUs (AMD EPYC).", "ωB97M-V/def2-QZVPPD single point in SMD water, in PySCF (3 atoms): 8 s on 4 vCPUs (AMD EPYC)."]}